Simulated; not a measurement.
{"formula": "PtAuZn2", "space_group": "Cmmm", "property": "relaxed structure and formation energy", "method": {"name": "r²SCAN", "program": "dft", "known_error": "On alloys and other crystals with few anions or none in our tests, it missed measured formation enthalpies by 0.05 eV per atom and volumes by 1.5% on average. Its competing phases and elements may have used any of our builds. Put on one zero, their energies agreed within 0.13 meV per atom in nine of ten, but about one magnetic run in fifty ended in another state."}, "notes": ["A learned potential took the relaxation's first steps, and DFT finished it. No distortion of lower symmetry was looked for, except any that an order of spins or orbitals brings, so the crystal may be unstable against one.", "The values with spin–orbit coupling rest on a further run, with no atom moved. All the others leave it out.", "The hull is built from a list of measured and predicted phases of these elements, in the same method. Most of those were relaxed by a learned potential and then loosely by DFT, which in a few left the potential's cell as it was.", "In our tests the cohesive energies of 22 transition metals missed by 0.4 eV per atom on average, and a compound carries its elements' errors in proportion.", "The states at the Fermi level are averaged over about 0.1 eV.", "The formation energy is relative to fcc Pt, fcc Au and hcp Zn."], "values": {"formation_energy_eV_per_atom": -0.408, "energy_above_hull_meV_per_atom": 24, "cohesive_energy_eV_per_atom": 3.42, "band_gap_eV": 0.0, "states_at_fermi_level_per_eV_per_atom": 0.26, "unenhanced_sommerfeld_coefficient_mJ_per_K2_per_mol_of_atoms": 0.61, "density_g_per_cm3": 14.63, "volume_Å3_per_atom": 14.84, "magnetic_order": "none", "formation_energy_with_spin_orbit_eV_per_atom": -0.399, "band_gap_with_spin_orbit_eV": 0.0, "states_at_fermi_level_with_spin_orbit_per_eV_per_atom": 0.26, "dimensions_of_bonding": 3, "is_polar": false, "nearest_neighbours_Å": {"Au–Zn": 2.72, "Pt–Zn": 2.72}, "neighbours": {"Pt": "8 Zn at 2.72 Å, 2 Au at 2.81 Å and 2 Pt at 2.89 Å [cuboctahedron]", "Au": "8 Zn at 2.72 Å, 2 Pt at 2.81 Å and 2 Au at 2.89 Å [cuboctahedron]", "Zn": "4 Pt at 2.72 Å, 4 Au at 2.72 Å and 4 Zn (2 at 2.81 and 2 at 2.89 Å) [cuboctahedron]"}, "lowest_mixture_of_other_formulas": [{"formula": "AuZn", "space_group": "P2_13", "share_of_atoms": 0.5, "formation_energy_eV_per_atom": -0.232, "structure_is_by_analogy": true}, {"formula": "PtZn", "space_group": "P4/mmm", "share_of_atoms": 0.5, "formation_energy_eV_per_atom": -0.632, "structure_is_from": "the Materials Project"}], "energy_above_that_mixture_meV_per_atom": 24}, "structure": {"cell": {"a": 5.618, "b": 7.303, "c": 2.893}, "sites": [["Pt", "2a", 0, 0, 0], ["Au", "2b", 0.5, 0, 0], ["Zn", "4f", 0.25, 0.25, 0.5]], "relaxed_in": "r²SCAN", "before_relaxation": {"source": "a calculated one from the Alexandria database", "space_group": "Cmmm", "cell": {"a": 5.681, "b": 7.42, "c": 2.913}, "sites": [["Pt", "2a", 0, 0, 0], ["Au", "2b", 0.5, 0, 0], ["Zn", "4f", 0.25, 0.25, 0.5]]}}, "notes_on_the_results": {"notes": ["Another structure of this formula, one from Alexandria in space group P4/mmm, lies 9 meV per atom below the crystal. That structure has a formation energy of −0.417 eV per atom and 14.9 Å³ per atom, and is listed with 4 atoms in its primitive cell. On its own mesh of k-points, that structure's gap is zero in r²SCAN.", "The AuZn in the mixture lies 10 meV per atom below a measured form, which is in space group Pm-3m (COD 1510322).", "No lower state came from starting with parallel spins."]}, "run_times": {"relaxation_and_ground_state": ["The learned potential PET-MAD, first guess at the structure, which DFT may not use (4 atoms): 14 s on 4 vCPUs (Intel Xeon).", "r²SCAN single point, 4 runs (4 atoms): from 6 s (576 k-points, light settings) to 11 s (576 k-points, spin-polarised, light settings) on 4 vCPUs (Intel Xeon), summing to 34 s.", "r²SCAN relaxation (4 atoms, 640 k-points, 5 steps): 17 s on 4 vCPUs (Intel Xeon).", "r²SCAN relaxation (4 atoms, 3,456 k-points, 6 steps): 16 s on 16 vCPUs (AMD EPYC).", "r²SCAN single point with band energies (4 atoms, 686 k-points, bands at 557 k-points): 12 s on 4 vCPUs (Intel Xeon).", "r²SCAN single point with density of states (4 atoms, 2,662 k-points): 37 s on 4 vCPUs (Intel Xeon).", "r²SCAN+SOC single point with density of states (4 atoms, 2,662 k-points): 31 s on 16 vCPUs (Intel Xeon).", "Together these used 20 vCPU-minutes."]}}